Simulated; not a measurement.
{"formula": "Nb2NiIr5", "space_group": "Amm2", "property": "Bader charges", "method": {"name": "r²SCAN, with Bader's analysis of the density", "program": "our DFT code", "known_error": "In our tests on over 100 crystals, our DFT code's and VASP's mean charges of an element differed by 0.01 e in the median, and by about 0.3 e at most, in perchlorates, where our DFT code's match a calculation with all the electrons."}, "notes": ["Sites are numbered by element in the order of the structure's list, and are given only where an element's atoms differ by 0.05 e or more.", "A Bader charge is not an oxidation state: in a salt it's usually smaller, and in an alloy it also counts how the atoms share the space.", "Our own script averages the atoms' charges, and gives any maximum of the density on a bond between two like atoms of a non-metal or metalloid to those atoms.", "Electrons between the atoms, as in an electride, count as an atom's unless the density has a maximum there.", "The values leave out spin–orbit coupling."], "values": {"mean_charges_e": {"Nb": 1.61, "Ni": -0.02, "Ir": -0.64}, "charges_of_unlike_sites_e": {"Ir1": -0.56, "Ir2": -0.65, "Ir3": -0.67}, "mean_basin_volumes_Å3": {"Nb": 11.3, "Ni": 11.1, "Ir": 16.4}}, "structure": {"cell": {"a": 4.409, "b": 5.527, "c": 9.497}, "sites": [["Nb", "2a", 0, 0, 0], ["Nb", "2b", 0.5, 0, 0.3322], ["Ni", "2a", 0, 0, 0.5001], ["Ir", "2b", 0.5, 0, 0.8274], ["Ir", "4d", 0, 0.2452, 0.7469], ["Ir", "4e", 0.5, 0.2406, 0.5797]], "relaxed_in": "r²SCAN", "starting_structure": "a calculated one from the Open Quantum Materials Database"}, "ground_state": {"method": "r²SCAN", "program": "our DFT code", "energy_above_hull_meV_per_atom": 25, "magnetic_order": "none"}, "run_times": {"this_property": ["Our DFT code, r²SCAN single point with Bader charges (8 atoms, 756 k-points): 63 s on 4 vCPUs (AMD EPYC)."]}}